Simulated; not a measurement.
{"formula": "CuZnP", "space_group": "R3m", "property": "orbital make-up of the electronic states", "method": {"name": "r²SCAN, with Löwdin's projections of the states", "program": "our DFT code", "known_error": "In our tests on 61 crystals, our DFT code and VASP agreed within 0.05 eV on a centre and 1 point on a share nine times in ten, but another choice of orbitals often changes a share by 10 to 60% of itself, and typically moves a centre by 0.1 eV, or by 0.3 for an early metal's d and 0.7 for a metal's p."}, "notes": ["Our DFT code projects the states on free atoms' orbitals, made orthogonal by Löwdin's method, and our own script averages over energy, so counts and shares are approximate.", "A shell's centre is the mean energy of the middle 80% of its filled states, over all its element's atoms, and its marks are the means around their 10% and 90% points. Its count includes its share of the bonds, so a formally empty shell has one too.", "In our tests against measurement (in arXiv:1505.05245 and arXiv:2007.11150), r²SCAN put the d states of Zn and Cd 1.6 to 3.2 eV too high.", "Energies are from the Fermi level, and states are counted down to −12 eV, or −17 for Zn 3d and P 3p. A shell may have gaps between its marks, so its centre is a mean and needn't be a level. Weight in a distant band can pull a mark far out, and the centre too.", "Densities of states are of both spins, and are converged to about 5%, except beside narrow peaks and in dips. Those at the Fermi level are averaged over about 0.1 eV, so beside a steep edge they take in its tail."], "caution": "Some of these results are doubtful; see the notes after them.", "structure": {"cell": {"a": 3.984, "c": 10.513}, "sites": [["Cu", "3a", 0, 0, 0], ["Zn", "3a", 0, 0, 0.4337], ["P", "3a", 0, 0, 0.6569]], "relaxed_in": "r²SCAN", "starting_structure": "a calculated one from the Alexandria database"}, "values": {"filled_shells": {"Cu 3d": {"electrons_per_atom": 9.7, "centre_eV": -3.77, "lower_mark_eV": -5.2, "upper_mark_eV": -2.6}, "Zn 3d": {"electrons_per_atom": 10.0, "centre_eV": -8.21, "lower_mark_eV": -8.5, "upper_mark_eV": -7.5}, "P 3p": {"electrons_per_atom": 4.6, "centre_eV": -4.35, "lower_mark_eV": -7.7, "upper_mark_eV": -1.6}}, "states_at_the_fermi_level_per_eV_per_atom": 0.075, "mean_states_per_eV_per_atom_in_ranges_from_the_fermi_level": {"−1.5 to 0 eV": 0.13, "−0.3 to 0 eV": 0.076, "0 to 0.3 eV": 0.052, "0 to 1.5 eV": 0.18}, "shares_at_the_fermi_level_percent": {"P 3p": 43, "Cu 3d": 16, "Zn 3d": 1, "the rest": 40}, "states_at_the_fermi_level_per_eV_per_atom_of_its_element": {"Cu 3d": 0.036, "Zn 3d": 0.003, "P 3p": 0.097}}, "ground_state": {"method": "r²SCAN", "program": "our DFT code", "energy_above_hull_meV_per_atom": 44, "magnetic_order": "none"}, "notes_on_the_results": {"notes": ["Within 1.5 eV of the Fermi level the density of states, per eV and atom and averaged over about 0.1 eV, is highest (0.56) at the upper end of that range. Within 1.5 eV of the Fermi level it is lowest (0.049) at +0.15 eV.", "The rest of the states lies in shells that aren't named, such as most elements' outer s, or in no orbital, as between the atoms. At the Fermi level it is so large that the named shells are a poor description. Most metals' empty p shells aren't projected on, so their neighbours' counts and shares take in part of that weight.", "The remaining notes are on the crystal's structure and ground state.", "The crystal's relaxation began in space group Cm with 3 atoms in the primitive cell, and ended within 0.03 Å of the higher symmetry of space group R3m."]}, "run_times": {"this_property": ["Our DFT code, r²SCAN single point with density of states (3 atoms, 1,210 k-points, 7,600-point k-mesh for the density of states): 23 s on 16 vCPUs (AMD EPYC)."]}}